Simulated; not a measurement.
{"formula": "ErCo2Si2", "space_group": "I4/mmm", "property": "pair of antisites", "of": {"defect": "Co and Si on each other's sites", "charge": 0}, "method": {"name": "r²SCAN supercell, relaxed in a fixed cell", "program": "our DFT code", "known_error": "It wasn't checked against measurement; in our tests larger cells changed it by up to 0.52 eV, and may change it by more where the two atoms aren't neighbours or leave their sites."}, "notes": ["Two nearby atoms of unlike elements, from among Co, Er and Si, were exchanged in a supercell of 60 atoms that repeats every 9.7 Å, and all atoms were relaxed in the fixed cell.", "The remaining notes are on the crystal's structure and ground state.", "Er is calculated as trivalent, with its 4f electrons held in the core, so their moment and levels are left out. Its PAW file is pslibrary's, regenerated with an added f projector that was set by agreement with VASP."], "values": {"energy_to_exchange_two_nearby_atoms_eV": 2.82}, "structure": {"cell": {"a": 3.828, "c": 9.656}, "sites": [["Er", "2a", 0, 0, 0], ["Co", "4d", 0, 0.5, 0.25], ["Si", "4e", 0, 0, 0.3718]], "relaxed_in": "r²SCAN", "starting_structure": "a measured one from the Crystallography Open Database"}, "ground_state": {"method": "r²SCAN", "program": "our DFT code", "energy_above_hull_meV_per_atom": 0, "magnetic_order_without_4f_moments": "none"}, "notes_on_the_results": {"notes": ["The cheapest pair that stays exchanged is Co–Si (2.25 Å), whose exchange takes 2.82 eV.", "The mean distance to the atoms that were nearest to each site goes from 2.25 to 2.35 Å with Si on Co's site (3 Si and 1 Co, which end at 2.24 to 2.39 Å) and from 2.29 to 2.29 Å with Co on Si's site (2 Si and 3 Co).", "The exchanged atoms' moments: Co +1.3 μB, against +0.0 on its own site. Each is counted in a sphere whose size follows the atom's shortest bond, so part of a change can come from that. It has a moment of 3.61 μB.", "A learned potential (PET-OMat) gave DFT its first guesses, and found no other low minimum by pushing the atoms around this pair, leaving aside any in which it goes back. Also relaxed: Co–Er (4.91 Å), 3.96 eV higher. Co–Er (3.08 Å) doesn't count, since on relaxing one of the two atoms goes back to its own site. A further pair was relaxed only with that potential, which puts Er–Si (2.98 Å) higher, though it can misrank them."]}, "run_times": {"this_property": ["The learned potential PET-OMat, relaxations of a supercell with an antisite pair, 2 runs (60 atoms): 28 s (3 defect positions) and 53 s (1 defect position) on 16 vCPUs.", "Our DFT code, r²SCAN relaxation in a fixed cell, 7 runs (60 atoms, 3×3×3 k-mesh): from 70 s (4 steps) to 8.8 min (22 steps) on 16 vCPUs (Intel Xeon), summing to 26 min.", "Our DFT code, r²SCAN single point, 9 runs: from 30 s (5 atoms, 2,160 k-points) to 24 min (60 atoms, 180 k-points, spin-polarised) on 16 vCPUs (Intel Xeon), summing to 59 min.", "Our DFT code, r²SCAN single point (5 atoms, 324 k-points): 10 s on 4 vCPUs (Intel Xeon).", "Together these used 23 vCPU-hours.", "Its runs, timed or not, include those on the perfect crystal."]}}